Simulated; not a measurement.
{"material": "amorphous Ti₅₈Hf₄₂ oxide", "family": "amorphous high-κ oxides", "design": {"base": "Hf", "second": "Ti", "second_percent": 58, "third": null, "third_percent": 0, "fourth": null, "fourth_percent": 0, "nitrogen": 0}, "nominal_atomic_percent": {"Hf": 14.0, "O": 66.67, "Ti": 19.33}, "method": "One cell of this glass, which learned potentials quenched from the melt and DFT then relaxed. One cell's values scatter about the glass's. Springs kept the hot anions from pairing. So fast a quench leaves more disorder than a real glass has, and the composition may really crystallise or unmix. VASP then calculated the cells in r²SCAN+rVV10 at one k-point, without spin. A cell counts as relaxed if no force is over 0.15 eV/Å. A learned potential proposes how the ions follow a strain or a field, and directions in which it slides are pinned. That can leave one cell's modulus a fifth too high. The moduli are Voigt's averages, an upper bound. Neighbours are counted within 1.32 times the cation's usual distance to its three nearest anions, and their means are over the cations. The mean bond length averages each kind of bond's median. The formation energy is from the elements' crystals and molecules, whose runs had their own cutoff and k-meshes, with no correction. The electrons' responses are plain r²SCAN's. The spectrum is of independent electrons on a finer mesh, with the empty bands raised by HSE06's shift. Tauc's line is fitted where α is 30,000 to 200,000 per cm, and no gap is given where it ends well below the cells' lowest transitions. The index is at 633 nm, from ε∞ in a finite field, with that spectrum's dispersion.", "check_against_measurements": {"summary": "Against measurements on dense films and bulk glasses of oxides and oxynitrides, this method's mean error, and its root-mean-square error in a change, were: density 1% low and 5% (45 cases); Young's modulus 18% low and 21% (29 cases); index 1% high and 3% (34 cases); dielectric constant κ 3% low and 37% (76 cases); Tauc gap 13% low and 23% (31 cases, and 1 with no value). Over amorphous materials of all sorts, they were 1% high and 2% for 50 bond lengths, and 1% high and 13% for 53 coordination numbers. No formation energy or thermal conductivity was compared.", "properties": {"density": {"bar": "met", "least_change_taken_as_resolved": "12%"}, "Young's modulus": {"bar": "missed, with an error in a change of 21% (23% among films), against a bar of 11% and 64% for predicting no change", "least_change_taken_as_resolved": "26%"}, "refractive index": {"bar": "missed, with an error in a change of 4.1% among films, against a bar of 3.5% and 19% for predicting no change", "least_change_taken_as_resolved": "7%"}, "dielectric constant κ": {"bar": "missed, with an error in a change of 37% (45% among films), against a bar of 15% and 90% for predicting no change", "least_change_taken_as_resolved": "57%"}, "Tauc gap": {"bar": "missed, with an error in a change of 23%, against a bar of 9% and 39% for predicting no change", "least_change_taken_as_resolved": "26%"}, "mean bond length": {"bar": "missed, with an error in a change of 2.7% among films, against a bar of 2% and 22% for predicting no change", "least_change_taken_as_resolved": "4%"}, "mean coordination number": {"bar": "missed, with an error in a change of 13% (15% among films), against a bar of 10% and 69% for predicting no change", "least_change_taken_as_resolved": "17%"}}}, "atoms_in_the_cell": {"Hf": 14, "O": 66, "Ti": 19}, "density_g_per_cm3": 6.742, "youngs_modulus_gpa": 133.934, "mean_coordination": 6.303, "mean_bond_length_angstrom": 2.039, "formation_energy_ev_per_atom": -3.488, "static_dielectric_constant": 29.614, "refractive_index": 2.341, "tauc_gap_ev": 4.071, "bulk_modulus_gpa": 127.617, "shear_modulus_gpa": 50.538, "electronic_dielectric_constant": 5.208, "hse06_gap_between_levels_at_gamma_ev": 3.983, "failures": [], "structure_from_the_learned_potential": {"cubic_cell_side_angstrom": 10.343, "positions_angstrom": {"Hf": [[2.636, 8.448, 2.265], [5.512, 6.208, 3.841], [2.066, 7.185, 9.588], [1.784, 2.233, 2.223], [3.857, 3.172, 8.457], [5.597, 8.388, 10.054], [3.958, 2.315, 5.026], [5.535, 3.006, 2.218], [6.621, 0.907, 7.872], [5.89, 5.198, 10.024], [8.542, 2.79, 0.587], [3.336, 5.2, 1.564], [1.372, 4.482, 6.781], [5.497, 10.156, 2.676]], "O": [[7.746, 2.23, 9.038], [3.639, 8.298, 6.615], [9.94, 3.345, 9.514], [5.812, 8.44, 4.166], [2.646, 5.992, 7.984], [6.96, 6.895, 0.248], [0.431, 5.703, 3.174], [9.12, 5.565, 4.903], [8.245, 2.898, 4.211], [9.986, 0.655, 4.586], [7.365, 0.042, 4.031], [6.128, 9.815, 6.369], [1.218, 10.141, 6.186], [3.502, 3.381, 2.879], [10.137, 2.423, 2.592], [4.214, 9.293, 1.133], [7.411, 1.675, 1.955], [6.671, 3.579, 0.613], [4.744, 1.294, 1.333], [1.543, 6.083, 5.563], [1.545, 4.12, 1.321], [8.441, 7.385, 8.172], [5.576, 7.218, 8.377], [3.719, 0.476, 6.067], [2.305, 1.635, 0.319], [9.458, 8.821, 9.778], [0.199, 2.577, 7.229], [2.24, 1.594, 4.188], [2.539, 1.058, 8.381], [5.746, 4.014, 4.293], [7.518, 4.444, 6.704], [3.698, 9.624, 3.702], [8.168, 1.962, 6.645], [0.286, 6.178, 9.783], [5.593, 2.299, 6.498], [9.109, 4.467, 1.614], [8.841, 8.218, 4.064], [6.692, 8.976, 1.573], [4.673, 6.026, 5.642], [6.595, 9.818, 9.205], [1.436, 0.097, 2.349], [7.94, 5.005, 9.26], [9.165, 9.876, 2.137], [1.329, 8.489, 8.159], [3.765, 9.282, 9.059], [5.114, 4.705, 8.174], [9.881, 7.567, 6.326], [1.906, 6.678, 1.31], [0.65, 3.668, 4.937], [1.928, 3.558, 8.713], [3.182, 3.499, 6.456], [3.773, 6.824, 2.956], [4.145, 3.932, 0.085], [9.373, 7.15, 1.334], [9.867, 5.022, 7.439], [10.109, 1.199, 0.267], [4.062, 6.582, 0.042], [10.255, 0.402, 8.243], [1.654, 8.912, 0.435], [7.282, 6.466, 3.009], [4.931, 1.522, 9.009], [8.618, 9.78, 6.72], [1.311, 8.385, 3.881], [7.121, 7.144, 5.855], [5.336, 5.1, 2.004], [5.371, 1.563, 3.791]], "Ti": [[8.799, 3.49, 7.968], [0.231, 5.53, 1.351], [9.751, 4.079, 3.798], [2.632, 9.767, 7.481], [10.338, 9.809, 0.77], [0.306, 6.944, 4.687], [8.698, 6.65, 9.802], [8.064, 7.904, 2.37], [8.536, 6.175, 6.552], [0.88, 1.975, 9.126], [4.607, 9.28, 5.467], [4.383, 6.371, 7.332], [1.333, 10.292, 4.304], [8.615, 1.033, 3.219], [6.934, 3.213, 5.519], [7.579, 8.824, 5.302], [9.792, 8.797, 7.935], [9.858, 0.962, 6.503], [3.75, 0.552, 10.155]]}}, "structure_relaxed_by_dft": {"cubic_cell_side_angstrom": 10.321, "positions_angstrom": {"Hf": [[2.631, 8.413, 2.27], [5.515, 6.194, 3.833], [2.088, 7.172, 9.561], [1.759, 2.216, 2.221], [3.826, 3.151, 8.455], [5.57, 8.354, 10.049], [3.954, 2.348, 4.991], [5.542, 2.988, 2.192], [6.606, 0.914, 7.862], [5.902, 5.18, 9.989], [8.557, 2.774, 0.615], [3.347, 5.17, 1.567], [1.371, 4.465, 6.763], [5.49, 10.127, 2.688]], "O": [[7.737, 2.225, 9.031], [3.62, 8.284, 6.633], [9.913, 3.342, 9.505], [5.79, 8.425, 4.161], [2.641, 5.967, 7.972], [6.961, 6.88, 0.241], [0.426, 5.717, 3.156], [9.102, 5.559, 4.899], [8.215, 2.909, 4.189], [9.996, 0.693, 4.583], [7.348, 0.027, 4.027], [6.101, 9.806, 6.358], [1.164, 10.071, 6.19], [3.498, 3.355, 2.864], [10.07, 2.401, 2.537], [4.201, 9.26, 1.155], [7.383, 1.664, 1.969], [6.702, 3.587, 0.625], [4.757, 1.275, 1.316], [1.544, 6.076, 5.554], [1.541, 4.102, 1.336], [8.424, 7.376, 8.133], [5.586, 7.19, 8.359], [3.673, 0.467, 6.042], [2.325, 1.635, 0.324], [9.421, 8.786, 9.739], [0.186, 2.58, 7.211], [2.236, 1.607, 4.179], [2.543, 1.084, 8.341], [5.699, 3.996, 4.299], [7.474, 4.441, 6.686], [3.667, 9.612, 3.705], [8.142, 1.971, 6.63], [0.292, 6.169, 9.756], [5.569, 2.277, 6.476], [9.099, 4.48, 1.618], [8.828, 8.216, 4.057], [6.672, 8.944, 1.566], [4.655, 6.026, 5.628], [6.545, 9.792, 9.186], [1.41, 0.106, 2.363], [7.93, 5.013, 9.206], [9.129, 9.867, 2.133], [1.329, 8.464, 8.154], [3.713, 9.238, 9.069], [5.102, 4.675, 8.159], [9.842, 7.574, 6.301], [1.918, 6.649, 1.293], [0.657, 3.665, 4.889], [1.902, 3.561, 8.695], [3.173, 3.486, 6.45], [3.776, 6.805, 2.947], [4.166, 3.904, 0.103], [9.375, 7.167, 1.327], [9.843, 5.006, 7.405], [10.116, 1.178, 0.257], [4.074, 6.564, 0.034], [10.244, 0.409, 8.227], [1.634, 8.883, 0.455], [7.288, 6.446, 2.998], [4.924, 1.512, 8.978], [8.585, 9.785, 6.709], [1.314, 8.367, 3.873], [7.093, 7.116, 5.817], [5.344, 5.08, 2.009], [5.36, 1.551, 3.779]], "Ti": [[8.765, 3.49, 7.957], [0.252, 5.525, 1.32], [9.716, 4.112, 3.78], [2.621, 9.751, 7.466], [10.298, 9.761, 0.764], [0.308, 6.929, 4.673], [8.687, 6.676, 9.78], [8.055, 7.895, 2.363], [8.481, 6.156, 6.558], [0.867, 1.96, 9.09], [4.587, 9.252, 5.472], [4.387, 6.332, 7.328], [1.397, 10.268, 4.319], [8.609, 1.037, 3.226], [6.91, 3.195, 5.502], [7.571, 8.813, 5.293], [9.789, 8.778, 7.877], [9.827, 0.975, 6.473], [3.758, 0.547, 10.151]]}}, "run_times": ["melt and quench on the learned potential PET-MAD-S 1.6 (with VASP's single points, to correct its pressure), 6 runs (99 to 102 atoms): 6,326 to 8,088 s each on 4 vCPUs (AMD EPYC).", "r²SCAN+rVV10 relaxation in VASP, 6 runs (99 to 102 atoms): 527 to 1,460 s each on 16 vCPUs (AMD EPYC, Intel Xeon).", "r²SCAN response to a field in VASP, 4 runs (99 to 102 atoms): 1,415 to 2,150 s each on 16 vCPUs (AMD EPYC).", "r²SCAN+rVV10 force constants in VASP, 4 runs (99 to 102 atoms): 629 to 1,115 s each on 16 vCPUs (AMD EPYC, Intel Xeon).", "r²SCAN+rVV10 elastic constants in VASP, 6 runs (99 to 102 atoms): 1,219 to 3,028 s each on 16 vCPUs (AMD EPYC, Intel Xeon).", "HSE06 levels in VASP, 4 runs (99 to 102 atoms): 237 to 341 s each on 16 vCPUs (AMD EPYC).", "r²SCAN optical spectrum in VASP, 4 runs (99 to 102 atoms): 569 to 958 s each on 16 vCPUs (AMD EPYC, Intel Xeon)."]}